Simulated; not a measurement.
{"formula": "Sr3Co2O5Cl2", "space_group": "Imm2", "property": "a calculation that gave no result", "of": {"calculation": "a slab", "settings": {"faces": 3, "most_electrons": 3000, "hybrid_electrons": 1650, "states": true, "thickness": 12, "hybrid": true}, "face": "(1 4 1)", "cut": "2 of 2"}, "method": {"name": "a slab, for the crystal as relaxed in r²SCAN+U (U = 2.3 eV on Co)", "program": "dft"}, "notes": ["The remaining notes are on the crystal's structure and ground state.", "In our tests on oxides, the gap in r²SCAN with a U missed measured ones by 0.5 eV on average, and was about as often too wide as too narrow.", "r²SCAN+U can choose the wrong magnetic order, or give one to a crystal that really has none.", "With a U, an order of the d orbitals can distort a crystal far more than it really does."], "caution": "Some of these results are doubtful; see the notes after them.", "structure": {"cell": {"a": 4.075, "b": 23.987, "c": 3.76}, "sites": [["Sr", "2a", 0, 0, 0], ["Sr", "4d", 0, 0.1552, 0.0044], ["Co", "4d", 0, 0.4218, 0.0071], ["O", "2b", 0, 0.5, 0.973], ["O", "4d", 0, 0.0847, 0.5039], ["O", "4d", 0, 0.4076, 0.4985], ["Cl", "4d", 0, 0.2961, 0.0031]], "relaxed_in": "r²SCAN+U (U = 2.3 eV on Co)", "starting_structure": "a measured one from the Crystallography Open Database"}, "ground_state": {"method": "r²SCAN+U", "program": "dft", "energy_above_hull_meV_per_atom": 16, "magnetic_order": "antiferromagnetic"}, "notes_on_the_results": {"notes": ["Those differ slightly, which adds to the error of any difference between the runs, and can by itself fail a check.", "The slab of (1 4 1) gave no values. A run needed more time or memory than it was given.", "The remaining notes are on the crystal's structure and ground state.", "The crystal's relaxation began in space group I4/mmm with 12 atoms in the primitive cell, and didn't keep that symmetry."]}, "run_times": {"this_calculation": ["The learned potential PET-OMat, first guess at the structure, which DFT may not use (24 atoms): 9 s on 4 vCPUs (AMD EPYC).", "The learned potential PET-OMat, screening and relaxations of candidate slabs, 5 runs: from 86 s (at most 96 atoms, 1 face) to 6.8 min (at most 96 atoms, 11 faces) on 16 vCPUs (AMD EPYC), summing to 17 min.", "r²SCAN+U single point, with its SCF unconverged, 4 runs (spin-polarised, cell with vacuum): from 33 min to 55 min (both of those: 120 atoms, 6 k-points) on 32 vCPUs (Intel Xeon), summing to 2.7 h.", "r²SCAN+U single point, with its SCF unconverged, 2 runs (96 atoms, 8 k-points, spin-polarised, cell with vacuum): 2.5 to 6.2 h each on 16 vCPUs (Intel Xeon).", "r²SCAN+U single point, out of memory, 3 runs (spin-polarised, cell with vacuum): from 5 s (120 atoms, 6 k-points) to 8 s (96 atoms, 8 k-points) on 32 vCPUs, summing to 19 s.", "r²SCAN+U single point, 2 runs (spin-polarised, cell with vacuum): 27 min (96 atoms, 8 k-points) and 2.3 h (120 atoms, 6 k-points) on 32 vCPUs (Intel Xeon).", "r²SCAN+U single point, 12 runs (spin-polarised): from 11 s (24 atoms, 40 k-points) to 28 min (120 atoms, 6 k-points, cell with vacuum) on 16 vCPUs, summing to 75 min.", "r²SCAN+U single point (120 atoms, 35 k-points, spin-polarised, cell with vacuum): 86 min on 32 vCPUs (Intel Xeon).", "r²SCAN+U relaxation in a fixed cell, 7 runs (spin-polarised): from 55 s (24 atoms, 42 k-points, 6 steps) to 26 min (120 atoms, 6 k-points, cell with vacuum, 13 steps) on 16 vCPUs (Intel Xeon), summing to 62 min.", "r²SCAN+U single point with band energies, 3 runs (spin-polarised): from 10 s (24 atoms, 24 k-points, bands at 1 k-point) to 18 min (120 atoms, 6 k-points, bands at 17 k-points, cell with vacuum) on 16 vCPUs, summing to 29 min.", "HSE06 single point with band energies (24 atoms, 24 k-points, bands at 4 k-points, spin-polarised): 2.2 min on 16 vCPUs (Intel Xeon).", "HSE06 single point, with its SCF unconverged, 2 runs (72 atoms, 2 k-points, spin-polarised, cell with vacuum): 11 to 18 min each on 32 vCPUs (Intel Xeon).", "Together these used 424 vCPU-hours."]}}